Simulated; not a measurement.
{"formula": "Fe3PtP4", "space_group": "Pm", "property": "magnetic moments under pressure", "method": {"name": "r²SCAN, from cells of slightly less and more volume with the shape and atoms relaxed, at 0 K", "program": "dft", "known_error": "In our tests of r²SCAN on three strongly magnetic metals, the net moment's fall with pressure was within 12% of the measured one in two of them, but three times too small in YFe₂, and in 29 crystals whose d ln m/d ln V was 1 or more, another meta-GGA found no magnetic order in half, and typically differed by a factor of two in the rest."}, "notes": ["The values leave out spin–orbit coupling.", "The remaining notes are on the crystal's structure and ground state.", "r²SCAN puts the magnetic metals Cr, Fe and Co too low in energy beside many of their compounds, so one that has been made can seem unstable, most of all where that element is among its competing phases."], "caution": "The crystal's structure or ground state is in some doubt; see the notes after the results.", "values": {"log_moment_slope_with_log_volume": 5.66, "hydrostatic_bulk_modulus_GPa": 199}, "structure": {"cell": {"a": 5.154, "b": 3.306, "c": 5.715, "beta": 91.11}, "sites": [["Fe", "1a", 0, 0, 0], ["Fe", "1a", 0.4956, 0, 0.9162], ["Fe", "1b", 0.0027, 0.5, 0.3994], ["Pt", "1b", 0.5038, 0.5, 0.5085], ["P", "1a", 0.1633, 0, 0.6343], ["P", "1a", 0.7124, 0, 0.2672], ["P", "1b", 0.286, 0.5, 0.1133], ["P", "1b", 0.8265, 0.5, 0.7959]], "relaxed_in": "r²SCAN", "starting_structure": "a guess, made by putting other elements into another crystal's structure, and relaxing or resizing it with learned potentials"}, "ground_state": {"method": "r²SCAN", "program": "dft", "energy_above_hull_meV_per_atom": 162, "magnetic_order": "ferromagnetic", "kind_of_order_is_decided_in_this_method": false}, "notes_on_the_results": {"notes": ["With 2% less and more volume (steps of 0.02 in ln V), and the shape and atoms relaxed, in the same magnetic order, the pressure changes by +4.20 and −3.76 GPa, which is a bulk modulus of 199 GPa. Each 1% of volume changes a by 0.31%, b by 0.37% and c by 0.32%, and the angles too.", "The integral of the spin density's size, which is 0.18 μB per atom, changes by −10.05% when squeezed and by +12.61% when stretched, so d ln m/d ln V is 5.66. The net moment changes by −0.004 and +0.005 μB per formula unit.", "The remaining notes are on the crystal's structure and ground state.", "The magnetic order is undecided, since the lowest states are too close to rank with confidence. DFT often gives a metal weak moments that the real one lacks, so this one's may not be real."]}, "run_times": {"this_property": ["r²SCAN relaxation in a fixed cell, 7 runs (8 atoms, 924 k-points, spin-polarised): from 28 s (2 steps) to 2.1 min (5 steps) on 16 vCPUs, summing to 7.5 min."]}}